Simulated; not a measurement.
{"formula": "Sr2GdCu2RuO8", "space_group": "P4/mmm", "property": "altermagnetism and spin splitting", "method": {"name": "r²SCAN+U (U = 3 eV on Cu)", "program": "dft", "known_error": "Its classing of a given order agreed with a second analysis for all 137 antiferromagnets in our tests, so it is as sure as the calculated order and structure."}, "notes": ["These values belong to the calculated collinear order, which may well not be the real one, and another order would have others.", "The remaining notes are on the crystal's structure and ground state.", "A real form can lie above another if it is made at high pressure or temperature. DFT can also misrank two forms, as r²SCAN puts rutile above anatase, and hcp Co above bcc.", "r²SCAN+U can choose the wrong magnetic order, or give one to a crystal that really has none.", "Where Cu is beyond divalent, the gap and the moments can be false: r²SCAN with a U gave both to LaCuO₃, whose films are paramagnetic metals (Wang et al., arXiv:2504.07369, 2025)."], "caution": "The crystal's structure or ground state is in some doubt; see the notes after the results.", "values": {"is_altermagnet": false, "largest_spin_moment_within_a_sphere_μB": 6.89}, "measured": ["Measured: ordered moment 7 μB (for Gd, along c)."], "structure": {"cell": {"a": 3.853, "c": 11.535}, "sites": [["Sr", "2g", 0, 0, 0.3062], ["Gd", "1a", 0, 0, 0], ["Cu", "2h", 0.5, 0.5, 0.1417], ["Ru", "1d", 0.5, 0.5, 0.5], ["O", "2e", 0, 0.5, 0.5], ["O", "2h", 0.5, 0.5, 0.3325], ["O", "4i", 0, 0.5, 0.1281]], "relaxed_in": "r²SCAN+U (U = 3 eV on Cu)", "starting_structure": "a calculated one from the Materials Project"}, "ground_state": {"method": "r²SCAN+U", "program": "dft", "energy_above_hull_meV_per_atom": 28, "magnetic_order": "antiferromagnetic"}, "notes_on_the_results": {"notes": ["In the calculated order, Cu and Ru spins are opposed in all of the Cu–Cu pairs at 3.27 Å and in all at 3.85 Å. In the calculated order, Gd spins are opposed in all of the Gd–Gd pairs at 3.85 Å and in none at 5.45 Å. The real crystal's pattern can be another.", "It isn't an altermagnet, since a translation takes one spin's atoms to the other's, which makes the two spins' bands the same at every k-point. None of the orders that were searched is one.", "The remaining notes are on the crystal's structure and ground state.", "Another structure of this formula, one from the Materials Project in space group P4/mbm, lies 13 meV per atom below the crystal.", "The crystal has moments on Ru, which has no U, and in our tests on such compounds the gap in r²SCAN+U was typically a third of HSE06's.", "The ground state leaves out spin–orbit coupling, which is strong on Ru, and can change or remove the moments, and with them the order and any gap."]}}